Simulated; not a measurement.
{"formula": "CeP5O14", "space_group": "Pmna", "property": "electric field gradients and quadrupole couplings", "method": {"name": "r²SCAN+U (U = 1 eV on Ce)", "program": "dft", "known_error": "In our tests on 74 crystals, none a known magnet or with a U, 83 quadrupole couplings lay typically 10% from the measured ones, but small ones can be far off, and in four salts with nearly degenerate d orbitals Fe's Mössbauer splittings were mostly 1.6 to 3 times too large."}, "notes": ["The gradients are for atoms at rest. Vzz is the tensor's principal value of largest size. A coupling is the size of eQVzz/h, for the isotope's tabulated quadrupole moment Q (Stone, IAEA, INDC(NDS)-0833, 2021). A site's number counts its element's sites in the structure's order.", "Spin–orbit coupling is left out, which can move the gradients at and beside Ce. In our tests it moved some heavy elements' by next to nothing, and Bi's in Bi₂Se₃ by over half.", "The gradients are those of the magnetic state, whose order, uneven filling of the orbitals or slight distortion can give a site a gradient or an asymmetry that the structure's symmetry forbids. Where it makes a site's atoms differ, the largest is given. An NQR line leaves out the hyperfine field of that order, which would split it.", "The remaining notes are on the crystal's structure and ground state.", "In our tests on UO₂, CeO₂ and CeF₃, the gap in r²SCAN+U was about 1 to 3 eV too narrow (against the measured gaps in Chen and Kaltsoyannis, J. Phys. Chem. C 126, 11426, 2022; Lukens et al., Chemical Science, 2023; and Itoh et al., Journal of Luminescence, 2009).", "r²SCAN+U can choose the wrong magnetic order, or give one to a crystal that really has none."], "caution": "The crystal's structure or ground state is in some doubt; see the notes after the results.", "values": {"sites": {"Ce": {"Vzz_1e21_V_per_m2": null}, "P1": {"Vzz_1e21_V_per_m2": -8.87, "asymmetry": 0.48}, "P2": {"Vzz_1e21_V_per_m2": -9.27, "asymmetry": 0.59}, "P3": {"Vzz_1e21_V_per_m2": -8.99, "asymmetry": 0.46}, "P4": {"Vzz_1e21_V_per_m2": -5.22, "asymmetry": 0.2}, "O1": {"Vzz_1e21_V_per_m2": 8.22, "asymmetry": 0.14, "Vzz_axis": "towards a neighbouring P", "isotope": "17O", "quadrupole_coupling_size_MHz": 5.09, "highest_NQR_line_MHz": 1.52}, "O2": {"Vzz_1e21_V_per_m2": 8.83, "asymmetry": 0.07, "Vzz_axis": "towards a neighbouring P", "isotope": "17O", "quadrupole_coupling_size_MHz": 5.46, "highest_NQR_line_MHz": 1.64}, "O3": {"Vzz_1e21_V_per_m2": 13.7, "asymmetry": 0.36, "Vzz_axis": "at 23° to its shortest bond (to P)", "isotope": "17O", "quadrupole_coupling_size_MHz": 8.47, "highest_NQR_line_MHz": 2.48}, "O4": {"Vzz_1e21_V_per_m2": 8.21, "asymmetry": 0.01, "Vzz_axis": "towards a neighbouring P", "isotope": "17O", "quadrupole_coupling_size_MHz": 5.08, "highest_NQR_line_MHz": 1.52}, "O5": {"Vzz_1e21_V_per_m2": 8.72, "asymmetry": 0.14, "Vzz_axis": "towards a neighbouring P", "isotope": "17O", "quadrupole_coupling_size_MHz": 5.4, "highest_NQR_line_MHz": 1.61}, "O6": {"Vzz_1e21_V_per_m2": 8.44, "asymmetry": 0.04, "Vzz_axis": "towards a neighbouring P", "isotope": "17O", "quadrupole_coupling_size_MHz": 5.22, "highest_NQR_line_MHz": 1.57}, "O7": {"Vzz_1e21_V_per_m2": 13.8, "asymmetry": 0.3, "Vzz_axis": "at 21° to its shortest bond (to P)", "isotope": "17O", "quadrupole_coupling_size_MHz": 8.55, "highest_NQR_line_MHz": 2.52}, "O8": {"Vzz_1e21_V_per_m2": 14.5, "asymmetry": 0.2, "Vzz_axis": "at 18° to its shortest bond (to P)", "isotope": "17O", "quadrupole_coupling_size_MHz": 8.98, "highest_NQR_line_MHz": 2.67}}}, "structure": {"cell": {"a": 13.159, "b": 8.844, "c": 9.129}, "sites": [["Ce", "4h", 0, 0.2243, 0.1874], ["P", "4e", 0.2058, 0, 0], ["P", "4f", 0.1763, 0.5, 0], ["P", "4h", 0, 0.1868, 0.753], ["P", "8i", 0.1635, 0.2643, 0.5506], ["O", "4h", 0, 0.034, 0.6869], ["O", "4h", 0, 0.2115, 0.9129], ["O", "8i", 0.0937, 0.2859, 0.688], ["O", "8i", 0.1127, 0.2753, 0.4084], ["O", "8i", 0.1216, 0.4188, 0.1172], ["O", "8i", 0.1523, 0.0863, 0.1148], ["O", "8i", 0.2161, 0.1096, 0.5855], ["O", "8i", 0.2454, 0.3878, 0.5829]], "relaxed_in": "r²SCAN+U (U = 1 eV on Ce)", "starting_structure": "a measured one from the Crystallography Open Database"}, "ground_state": {"method": "r²SCAN+U", "program": "dft", "energy_above_hull_meV_per_atom": 0, "magnetic_order": "ferromagnetic", "kind_of_order_is_decided_in_this_method": false}, "notes_on_the_results": {"notes": ["In 10²¹ V/m², Vzz comes out as +9.29 (asymmetry 0.78) at Ce. That isn't given as a value, since the f shell may be partly filled, and this calculation can't be relied on for which of its orbitals are filled.", "By Löwdin's projections, O3's p orbital along the axis of Vzz holds 1.47 electrons, and the two across it 1.81 each on average; O7's p orbital along the axis of Vzz holds 1.48 electrons, and the two across it 1.81 each on average; O8's p orbital along the axis of Vzz holds 1.47 electrons, and the two across it 1.81 each on average. These counts move charge from anions to cations, so they compare only between sites with like neighbours, and to about 0.03 electron. In our tests such counts followed large changes of a gradient, but not always those of about 10%.", "The remaining notes are on the crystal's structure and ground state.", "The magnetic order is undecided, since the lowest states are too close to rank with confidence.", "The electrons with a U may settle in several states, and this is the lowest that a search found in this cell."]}, "run_times": {"this_property": ["r²SCAN+U single point with electric field gradients (80 atoms, 36 k-points, spin-polarised): 92 s on 16 vCPUs (AMD EPYC).", "r²SCAN+U single point (80 atoms, 36 k-points, spin-polarised): 2.3 min on 16 vCPUs (AMD EPYC).", "Together these used 61 vCPU-minutes."]}}